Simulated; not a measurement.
{"formula": "SrScPt2Ga", "space_group": "I-4m2", "property": "plasma frequency and Fermi velocity", "method": {"name": "r²SCAN", "program": "The DFT code and BoltzTraP2 26.3.1", "known_error": "In our tests on 28 metals, its plasma frequencies missed the measured ones by 13% in the median and were mostly too high, most of all in the magnets Fe and FeSn, at 1.7 and 2.6 times the measured."}, "notes": ["BoltzTraP2 interpolated the bands from 180 irreducible k-points. The sums over the Fermi surface are at 300 K, without spin–orbit coupling. The plasma frequency is Drude's, unscreened. All electrons are taken to have one mean free path λ, which isn't calculated. Correlations that make electrons heavier are left out."], "values": {"plasma_frequency_eV": 3.99, "rms_fermi_velocity_1e5_m_per_s": 4.79, "resistivity_times_mean_free_path_1e-16_ohm_m2": 15.8, "lowest_plasma_frequency_eV": 3.8, "highest_plasma_frequency_eV": 4.08, "resistivity_times_mean_free_path_along_best_axis_1e-16_ohm_m2": 14.3, "resistivity_times_mean_free_path_along_worst_axis_1e-16_ohm_m2": 20.0}, "structure": {"cell": {"a": 4.232, "c": 11.861}, "sites": [["Sr", "2a", 0, 0, 0], ["Sc", "2c", 0, 0.5, 0.25], ["Pt", "4e", 0, 0, 0.386], ["Ga", "2d", 0, 0.5, 0.75]], "relaxed_in": "r²SCAN", "starting_structure": "a calculated one from the Alexandria database"}, "ground_state": {"method": "r²SCAN", "program": "dft", "energy_above_hull_meV_per_atom": 38, "magnetic_order": "none"}, "notes_on_the_results": {"notes": ["The plasma frequency is 4.08 eV in the ab plane and 3.80 along c, with a root mean square of 3.99. On their own k-mesh, these sums have 0.56 states per eV and atom at the Fermi level.", "The resistivity times λ is 14.3 × 10⁻¹⁶ Ω m² in the ab plane and 20.0 along c, with a harmonic mean of 15.8."]}, "run_times": {"this_property": ["r²SCAN single point with band energies, 3 runs (5 atoms, 400 k-points): from 13 s (bands at 87 k-points) to 36 s (bands at 320 k-points) on 4 vCPUs (AMD EPYC), summing to 74 s.", "BoltzTraP2, band interpolation and Boltzmann transport, 2 runs (5 atoms, 4 bands): 6 s (180 irreducible k-points) and 7 s (87 irreducible k-points) on 4 vCPUs (AMD EPYC).", "Together these used 5.8 vCPU-minutes."]}}